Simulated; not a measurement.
{"step": "PH* → H* + P*", "face": "NiSi(111)", "about": "Part of a network of reactions for the thermal atomic layer deposition of NiSi on itself. The slab was cut from the crystal at rev-vdW-DF2's lattice (a = 5.156, b = 3.364, c = 5.600 Å), and is 8.2 Å thick, with its lowest 57% of atoms held and Ni and Si outermost. In rev-vdW-DF2 it had the lowest surface energy, by only 1 to 3%, of 39 endings of 9 low-index faces that aren't polar, each in its smallest cell, at chemical potentials midway between those of the film's equilibria with its two neighbouring solids. In rev-vdW-DF2's tests of this slab with Cl, CO and an adatom, a finer k-mesh than the energies' moved an energy of adsorption by up to 0.01 eV (0.8%), a wider cell (where the site was the same) by 0.009 eV (0.7%), and more held layers by 0.03 eV (2.3%), where the percentages are of those energies' mean size.", "method": "Plane-wave PAW DFT in our DFT code. rev-vdW-DF2 made the structures and vibrations, from starts that learned potentials proposed, and r²SCAN+rVV10, optB88-vdW and RPBE are single points on those structures. optB88-vdW is close kin to rev-vdW-DF2, so their agreement shows little, and RPBE has no dispersion, so it binds large fragments too weakly. A star marks what is adsorbed. Each fragment is alone in its cell on a clean face, where a film that grows is crowded and rough. Energies are electronic, with no zero-point energy unless they say so. The slab is Ni42Si48, with its lowest 51 atoms held, in a cell of 1.16 nm² by 22.5 Å, with a dipole correction. Its k-mesh is 2×2 shifted for structures and 3×3 shifted for energies, which are extrapolated from a Gaussian smearing of 0.2 eV. Each energy had a search for lower electronic states. rev-vdW-DF2's also tested for a magnet, and the other methods have spin only where it found one. Wavenumbers are with the slab held still, so by the reduced mass the stretch of a bond to one of its atoms is too low, by up to about half where that atom is much the lighter. Reactants and products are each at their lowest found, and apart, from runs that aren't among those timed here. Atoms count as bonded within 1.22 times the sum of their covalent radii plus 0.1 Å, and hollows of different stacking aren't told apart.", "search": "The learned potential PET-MAD began 18 scans and 40 guesses with the bonds half made, and refined the lowest, which it also tried at 24 other places. Another learned potential climbed from 32 copies of the lowest tops. DFT tried 2 of the lowest paths, and a lower one may exist. Moves between sites and conformers are taken to be faster than the step. One calculator jumped between all these structures, which is the likely cause of any warning on its trajectory's energy.", "known_errors": ["Against 15 barriers of small molecules on Ru, Rh, Ir and NiAl, derived from measurements (three are those of functionals that match molecular beams, one of them RPBE), the mean absolute error was 0.41 eV (46% of the mean size) in rev-vdW-DF2, 0.50 (55%) in r²SCAN+rVV10, 0.35 (39%) in optB88-vdW and 0.16 (18%) in RPBE. On average rev-vdW-DF2 put the 7 from the gas 0.56 eV (77%) too low, the 5 splittings on the surface 0.29 eV (31%) too low and the 3 recombinations 0.28 eV (22%) too high. In rev-vdW-DF2, 29 differences between them of over 0.2 eV (0.87 on average) were 58% off, and 86% had the right sign. So rev-vdW-DF2 missed our pass mark (0.2 eV and 25%, with differences under 50% off and 85% right in sign). RPBE met it. Trends between faces are barely tested. No measured case had a halogen, a precursor or a large ligand, or was on Mo or a silicide.", "A random 162 steps were searched again on PET-MAD alone, about three times as hard and from another seed. In rev-vdW-DF2 its top was over 0.1 eV lower (about 14% of a typical barrier) in 24, and that much higher in 11. Only 10 of the lower ones were converged saddles that lead to the products, and those were at most 0.5 eV lower.", "As a test of the program alone, VASP made r²SCAN+rVV10 single points on the same structures for 1099 steps of smaller fragments without spin. Its barriers differed from our DFT code's by a mean 0.004 eV (0.6% of their mean size), and by at most 0.03."], "outcome": "The top is a saddle that was converged on DFT's forces, with a negative curvature along its mode. DFT relaxations from its two sides gave the structures before and after it. Those could stop at 0.05 eV/Å, so either may be a shelf and no true minimum.", "top_above_the_reactants_eV": {"rev-vdW-DF2": 0.19, "r²SCAN+rVV10": 0.26, "optB88-vdW": 0.19, "RPBE": 0.24, "range": "0.07 eV, 32% of their mean size (0.07 eV without RPBE)"}, "reaction_energy_eV": {"rev-vdW-DF2": -0.83, "r²SCAN+rVV10": -0.88, "optB88-vdW": -0.91, "RPBE": -0.84, "range": "0.08 eV, 9% of their mean size (0.08 eV without RPBE)", "signs": "agree"}, "rates": {"about": "By transition-state theory, at kT/h over the highest in free energy of the top and the two sides, with no tunnelling, diffusion or count of equivalent paths. Where two fragments meet, a constant is per site, and is to be multiplied by both coverages. The adsorbate's atoms vibrate harmonically on a rigid slab, with imaginary modes and those under 50 cm⁻¹ raised to that, which understates the entropy of what is loosely bound.", "°C": [200, 300, 400], "forward": {"rev-vdW-DF2_zero_point_change_to_the_top_eV": -0.09, "rev-vdW-DF2_prefactor_over_the_top_at_300_°C_per_s": "1.3e+13", "log10_rate_constant_per_s": {"rev-vdW-DF2": [12.0, 12.2, 12.4], "r²SCAN+rVV10": [11.2, 11.6, 11.9], "optB88-vdW": [12.0, 12.2, 12.4], "RPBE": [11.4, 11.7, 12.0], "range": [0.8, 0.6, 0.5], "range_without_RPBE": [0.8, 0.6, 0.5]}}, "backward": {"rev-vdW-DF2_zero_point_change_to_the_top_eV": -0.07, "rev-vdW-DF2_prefactor_over_the_top_at_300_°C_per_s": "1.3e+13", "log10_rate_constant_per_s": {"rev-vdW-DF2": [3.0, 4.8, 6.1], "r²SCAN+rVV10": [1.8, 3.8, 5.2], "optB88-vdW": [2.2, 4.1, 5.5], "RPBE": [2.3, 4.3, 5.6], "range": [1.2, 1.0, 0.9], "range_without_RPBE": [1.2, 1.0, 0.9]}}}, "in_rev-vdW-DF2": {"apart": {"PH*": "P to 2 Ni and 3 Si", "H*": "H to 1 Si", "P*": "P to 1 Ni and 3 Si"}, "along_the_path": {"before": {"eV_against_the_top_on_the_structures_mesh": -0.18, "parting_P1–H2_Å": 1.47, "bonded": "P to 1 Ni and 2 Si"}, "top": {"eV_against_the_top_on_the_structures_mesh": 0.0, "parting_P1–H2_Å": 2.04, "bonded": "P to 1 Ni and 3 Si; H to 1 Ni"}, "after": {"eV_against_the_top_on_the_structures_mesh": -0.98, "parting_P1–H2_Å": 4.3, "bonded": "P to 2 Ni and 3 Si; H to 1 Si"}}, "at_the_top": {"bonds_to_the_slab_Å": {"P1–Si(s)": [2.31, 2.33, 2.8], "P1–Ni(s)": [2.41], "H2–Ni(s)": [1.55]}, "bader_charge_e": -0.83, "bader_charges_e": {"P1": -0.69, "H2": -0.15}, "work_function_eV": {"clean": 4.92, "with_it": 4.91}, "d_band_centre_of_the_bonded_atoms_when_clean_eV": -2.02, "largest_move_of_a_slab_atom_Å": 0.23, "wavenumbers_cm-1": "485i 137 266 273 356 1616", "structure_Å": "P1 0.00 0.00 0.82; H2 -1.94 0.25 1.39; Si(s) -0.27 1.77 -0.63; Si(s) -0.66 -1.92 -0.31; Ni(s) -2.22 0.04 -0.12; Si(s) 2.51 -0.97 0.04"}}, "run_times": ["a search for a fragment's poses with the learned potential PET-MAD (92 atoms): 151 s on 16 vCPUs (AMD EPYC).", "a search for a step's saddles with the learned potential PET-MAD (92 atoms): 840 s on 16 vCPUs (AMD EPYC).", "rev-vdW-DF2 search for a saddle and its ends in our DFT code, with the learned potential PET-MAD choosing the steps (92 atoms): 804 s on 16 vCPUs (AMD EPYC).", "rev-vdW-DF2 relaxation of a slab in our DFT code (90 atoms): 40 s on 16 vCPUs (AMD EPYC).", "rev-vdW-DF2 single point on a slab in our DFT code, with a search for lower electronic states, 3 runs (90 to 92 atoms): 17 to 396 s each on 16 vCPUs (AMD EPYC).", "r²SCAN+rVV10 single point on a slab in our DFT code, with a search for lower electronic states, 2 runs (90 to 92 atoms): 106 to 180 s each on 16 vCPUs (AMD EPYC).", "optB88-vdW single point on a slab in our DFT code, with a search for lower electronic states, 2 runs (90 to 92 atoms): 37 to 67 s each on 16 vCPUs (AMD EPYC).", "RPBE single point on a slab in our DFT code, with a search for lower electronic states, 2 runs (90 to 92 atoms): 27 to 53 s each on 16 vCPUs (AMD EPYC).", "searches for saddles and their ends with a learned potential, and not DFT (92 atoms): 13 s on one shared H100.", "rev-vdW-DF2 force constants of an adsorbate by finite differences in our DFT code (92 atoms): 209 s on 16 vCPUs (AMD EPYC)."]}